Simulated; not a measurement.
{"title": "HBr turning OH into H₂O, on hydroxylated rutile SnO₂(110), with 4.7 terminal OH and 4.7 bridging OH per nm²", "sort": "an anion's removal by an acid", "process": "chemical etching, by neutral molecules or atoms in a vacuum, with no ions, light or solvent", "equation": "*Sn + *OH + HBr(g) → *Sn–Br + H₂O(g)", "notation": "A star marks an atom that is bound to the rest of the solid, a dot a dangling bond, and (g) one molecule or atom in the gas.", "surface": "hydroxylated rutile SnO₂(110), with 4.7 terminal OH and 4.7 bridging OH per nm².", "molecules": ["HBr, hydrogen bromide"], "series": [{"series": "A molecule parts over two of the surface's atoms (the proton's relay: none; the surface: hydroxylated rutile SnO₂(110), with 4.7 terminal OH and 4.7 bridging OH per nm²; the atoms to which its halves are drawn: Sn and OH)", "what_changes": "the etchant", "here": "HBr"}, {"series": "A molecule parts over two of the surface's atoms (the etchant: HBr; the proton's relay: none; the atoms to which its halves are drawn: a cation and OH)", "what_changes": "the surface and its site", "here": "hydroxylated rutile SnO₂(110), with 4.7 terminal OH and 4.7 bridging OH per nm²; Sn and OH"}], "method": {"slab": "The slab was cut from the bulk crystal, with 4 trilayers, of which the lowest 2 are held. Water was split on it, at places that were sought with the learned potential PET-MAD and ranked in r²SCAN+rVV10. Its back has the same ending, which is held too. For this record DFT relaxed all but the 90 held atoms of the slab's 180 (Sn₄₈H₂₄O₁₀₈), in a periodic cell of 11.71 by 11.71 Å at 70° (1.29 nm²) that is 30 Å high. The cell's sides and the held atoms' places were set beforehand, with our DFT code, another plane-wave PAW code.", "dft": "Plane-wave PAW DFT in VASP 6.6.1, with a cutoff of 500 eV, the Γ point alone, Gaussian smearing of 0.01 eV and a dipole correction. Each gas is one molecule in a box, at the same cutoff. The PAW datasets are VASP's Br_GW, H_GW, O_GW_new and Sn_d, whose projectors are applied in real space on slabs. Structures were converged on r²SCAN+rVV10's own forces, to 0.03 eV/Å unless a doubt says otherwise, by our optimiser, in which a learned potential only chooses the next point. Each energy is then a single point from a fresh start, with its total moment held at a whole number. Where a closed shell on a slab had orbitals that polarise easily, or a narrow gap, a start with opposed moments was tried too, and a triplet if that won, if the gap was narrow or, in r²SCAN+rVV10, if one atom had filled and empty levels close together. A molecule with a small gap was tried at other total moments. Other methods began from r²SCAN+rVV10's moments, and on a slab kept an open shell's total. The lowest state is given, and that search can miss a lower one. The values in HSE06-D3(BJ), rev-vdW-DF2 and RPBE are such single points on r²SCAN+rVV10's structures, and not those methods' own minima or saddles. RPBE has no dispersion term, so can put a state that dispersion binds, as it does a large adsorbed molecule, far too high. Short launches in RPBE start each run, seed its spins, and print the charges of r²SCAN+rVV10's orbitals, which they then hold still. Their energies and forces, of which VASP can warn, aren't used. HSE06's exact exchange is on VASP's coarser grid (PRECFOCK = Fast), which by an estimate puts about 1% of such cases off by 0.02 to 0.05 eV, or over 10% of a small value.", "search": "Paths were searched with the potential PET-MAD (PET-MAD-S 1.6, learned from r²SCAN without spin), with D3(BJ) added. From 9 choices of reacting atoms it relaxed 159 poses with the bonds half made, tried to climb from 10 of them to saddles, and drove the bonds from 16 other starts, and found 18 paths, repeats included. The choices were of these sorts: over two bonded atoms; over two atoms that aren't bonded. 4 of the lowest paths were then tried in DFT. The record gives one that runs downhill from the gas if there is one, and otherwise the lowest, preferring those without side reactions. Each saddle has a negative curvature in DFT, and was followed down on both sides. A lower path, or another reaction altogether, may exist. Any barrier between the gas and the path's start wasn't searched for in DFT. Beside those counts, a second search from 27 new starts, with another learned potential, offered DFT two further paths. The path that is given came from it. The lowest product was also sought by a second search, from new starts.", "zero_point_terms": "They are harmonic, from the vibrations of 10 atoms at and around the reacting bonds, with all the others held. DFT's are from central differences of 0.03 Å, which soften the turning of an X–H, so that a free H₂'s or HF's reads up to about 200i cm⁻¹. "}, "known_errors": ["This sort of step hasn't been checked against measurements. Where 17 saddles from the same search were set against experiments, mostly for small molecules on silicon and metals, r²SCAN+rVV10's energy from the gas was off by 0.38 eV on average (70% of their mean size), and too low in 16. These checks, and any counts of repeated searches, are from calculations in our DFT code, another code. The quickest 26 of 28 steps that were searched afresh in both codes had the same sort of outcome, though in one a search found only a part of the path. Their r²SCAN+rVV10 barriers and other energies differed by a mean 0.018 eV (under 2%), and by at most 0.05 eV but for two reaction energies (0.13 and 0.28 eV), whose searches probably found different products. The other 2 weren't compared.", "In a random 44 steps with a whole barrier, a harder search from another seed moved that by a mean 0.04 eV (3%), and lowered no highest saddle by over 0.05 eV, but in two it found only a barrier 0.3 or 0.5 eV (5 or 48%) higher. Of eight with a partial or stray path, it lowered one by 1.05 eV (75% of those barriers' mean). Of 11 with no barrier, it gave a saddle in one. ", "Energies are electronic ones, extrapolated to no smearing, with no zero-point, thermal or entropy terms and no spin–orbit coupling. They hold for this slab and coverage, and the slab's size wasn't varied for this case."], "doubts": ["Binding on this face changes with the number of layers. On the bare slab, split water is bound about 0.1 eV (6%) more weakly than with five or six.", "Some of these results are doubtful; see the notes after them."], "reacting_bonds": {"mechanism_searched": "The molecule's Br goes to Sn. Its H goes to OH, which leaves as H₂O.", "site_and_mechanism": "over two bonded atoms", "bonds_to_form": ["Sn139–Br181", "O169–H182"], "bonds_to_break": ["Br181–H182"], "bonds_free_to_break_or_stay": ["O169–Sn139"]}, "outcome": "One saddle was found on the path.", "values": [{"quantity": "barrier, for a later part of the step", "definition": "The energy of the saddle less that of the path's start.", "eV": {"r²SCAN+rVV10": 0.59, "HSE06-D3(BJ)": 0.59, "rev-vdW-DF2": 0.55, "RPBE": 0.75}, "agreement": "The slab's 3 methods with dispersion span 0.04 eV, or 7% of r²SCAN+rVV10's value.", "zero_point_term_to_add_eV": {"r²SCAN+rVV10": 0.03}}, {"quantity": "saddle's energy from the gas, for a later part of the step", "definition": "The energy of the saddle less that of the reactants apart. It's negative where the saddle lies below the gas's level.", "eV": {"r²SCAN+rVV10": -0.05, "HSE06-D3(BJ)": -0.11, "rev-vdW-DF2": -0.05, "RPBE": 0.58}, "agreement": "The slab's 3 methods with dispersion agree on the sign, and span 0.06 eV. RPBE, without dispersion, has the opposite sign to r²SCAN+rVV10.", "zero_point_term_to_add_eV": {"r²SCAN+rVV10": 0.14}}, {"quantity": "reverse barrier, for a part of the step", "definition": "The energy of the saddle less that of the path's end.", "eV": {"r²SCAN+rVV10": 0.87, "HSE06-D3(BJ)": 0.95, "rev-vdW-DF2": 0.77, "RPBE": 0.94}, "agreement": "The slab's 3 methods with dispersion span 0.18 eV, or 21% of r²SCAN+rVV10's value.", "zero_point_term_to_add_eV": {"r²SCAN+rVV10": -0.01}}, {"quantity": "adsorption energy", "definition": "The energy of the adsorbed complex less that of the reactants apart. It's negative where the gas binds, before it reacts. Only places near the reacting sites were searched.", "eV": {"r²SCAN+rVV10": -0.32, "HSE06-D3(BJ)": -0.35, "rev-vdW-DF2": -0.32, "RPBE": 0.05}, "agreement": "The slab's 3 methods with dispersion agree on the sign, and span 0.03 eV, or 9% of r²SCAN+rVV10's value. RPBE, without dispersion, has the opposite sign to r²SCAN+rVV10.", "zero_point_term_to_add_eV": {"r²SCAN+rVV10": 0.04}}, {"quantity": "reaction energy", "definition": "The energy of the products apart less that of the reactants apart. It's negative where the step releases energy. The surface after was relaxed from this path's end, and may not be in its lowest form.", "eV": {"r²SCAN+rVV10": -0.49, "HSE06-D3(BJ)": -0.68, "rev-vdW-DF2": -0.48, "RPBE": -0.37}, "agreement": "The slab's 3 methods with dispersion agree on the sign, and span 0.20 eV, or 41% of r²SCAN+rVV10's value. RPBE, without dispersion, has the same sign as r²SCAN+rVV10.", "zero_point_term_to_add_eV": {"r²SCAN+rVV10": 0.05}}, {"quantity": "reaction energy before anything leaves", "definition": "The energy of the path's end less that of the reactants apart.", "eV": {"r²SCAN+rVV10": -0.93, "HSE06-D3(BJ)": -1.06, "rev-vdW-DF2": -0.81, "RPBE": -0.36}, "agreement": "The slab's 3 methods with dispersion agree on the sign, and span 0.25 eV, or 27% of r²SCAN+rVV10's value. RPBE, without dispersion, has the same sign as r²SCAN+rVV10.", "zero_point_term_to_add_eV": {"r²SCAN+rVV10": 0.15}}, {"quantity": "desorption energy of what leaves", "definition": "The energy of the products apart less that of the path's end. It includes the surface's relaxation afterwards, and no barrier to it was searched for.", "eV": {"r²SCAN+rVV10": 0.43, "HSE06-D3(BJ)": 0.38, "rev-vdW-DF2": 0.33, "RPBE": -0.01}, "agreement": "The slab's 3 methods with dispersion agree on the sign, and span 0.10 eV, or 23% of r²SCAN+rVV10's value.", "zero_point_term_to_add_eV": {"r²SCAN+rVV10": -0.1}}], "notes": ["A separate search over sites and conformers found no product of this equation alone that lies more than 0.05 eV below this path's.", "No rate is given, since the barrier or the vibrations that were calculated don't support one."], "states": {"about": "All of these are r²SCAN+rVV10's, unless a key names another method. An atom's number is its place in the cell, and a bonded neighbour is any atom within about 1.3 times the sum of the covalent radii, which at a saddle can be a mere contact. Energies count from the surface before the step, with any arriving gas far away. An imaginary wavenumber is from DFT's curvature along a direction that the optimiser's model gave, so its size is roughly a lower limit. Stiff vibrations are the harmonic ones above 1300 cm⁻¹, of the atoms around the reacting bonds alone. A slab's gap and edges are those of the whole thin slab at its k-points, surface states and underside included, so they aren't the material's own. Where a molecule has no bound empty level, its LUMO is a state of its box. The dipole is the whole cell's, and is positive where its positive end is on top. Bader's charges are from VASP's smooth valence density, in basins that critic2 found, and in tests lay up to 0.23 e from those of our DFT code (about 6% of Si's, and 10% of H's). ", "in_order": [{"state": "the surface before the step", "is": "a minimum", "lengths_Å": {"O169–Sn139": 2.03}, "stiff_vibrations_per_cm": [3701], "bonded_neighbours_Å": {"Sn139": "O169 2.03, O121 2.07, O133 2.07, O134 2.08, O152 2.09, O155 2.09", "O169": "H176 0.97, Sn139 2.03"}, "bader_charges_e": {"Sn139": 2.56, "O169": -1.27}, "gap_eV": {"r²SCAN+rVV10": 2.29, "HSE06-D3(BJ)": 3.36}, "band_edges_from_the_vacuum_eV": {"r²SCAN+rVV10": {"highest_filled": -7.49, "lowest_empty": -5.2}, "HSE06-D3(BJ)": {"highest_filled": -8.41, "lowest_empty": -5.05}}, "dipole_e_Å": -0.01}, {"state": "the arriving gas", "is": "a molecule of HBr", "lengths_Å": {"Br181–H182": 1.42}, "stiff_vibrations_per_cm": [2650], "bonded_neighbours_Å": {"Br181": "H182 1.42", "H182": "Br181 1.42"}, "bader_charges_e": {"Br181": -0.13, "H182": 0.13}, "homo_lumo_gap_eV": {"r²SCAN+rVV10": 6.77, "HSE06-D3(BJ)": 7.31}}, {"state": "the adsorbed complex", "is": "a minimum off the path, the lowest that was found with the gas whole, which may lie at another site", "energy_eV": -0.32, "lengths_Å": {"Br181–H182": 1.45, "H182–O160": 1.86, "Br181–H177": 2.64}, "stiff_vibrations_per_cm": [2312, 3712], "bonded_neighbours_Å": {"O160": "H168 1.03, Sn150 2.13, Sn145 2.13", "H177": "O173 0.97", "Br181": "H182 1.45", "H182": "Br181 1.45"}, "bader_charges_e": {"O160": -1.31, "H177": 0.63, "Br181": -0.23, "H182": 0.22, "sum over the atoms from the gas": -0.01}, "gap_eV": {"r²SCAN+rVV10": 2.13, "HSE06-D3(BJ)": 2.89}, "dipole_e_Å": -0.18}, {"state": "the path's start", "is": "a minimum", "energy_eV": -0.65, "lengths_Å": {"Sn139–Br181": 4.26, "O169–H182": 1.08, "Br181–H182": 1.87, "O169–Sn139": 2.14}, "stiff_vibrations_per_cm": [1512, 1885, 3241], "bonded_neighbours_Å": {"Sn139": "O121 2.04, O133 2.05, O155 2.07, O134 2.07, O152 2.07, O169 2.14", "O169": "H176 0.99, H182 1.08, Sn139 2.14", "Br181": "H182 1.87", "H182": "O169 1.08, Br181 1.87"}, "bader_charges_e": {"Sn139": 2.57, "O169": -1.32, "Br181": -0.66, "H182": 0.59, "sum over the atoms from the gas": -0.06}, "gap_eV": {"r²SCAN+rVV10": 0.4, "HSE06-D3(BJ)": 0.9}, "dipole_e_Å": -0.61}, {"state": "the saddle", "is": "a saddle", "energy_eV": -0.05, "lengths_Å": {"Sn139–Br181": 3.2, "O169–H182": 0.99, "Br181–H182": 2.05, "O169–Sn139": 2.71}, "angles_deg": {"H182–Br181–Sn139": 64, "O169–Sn139–Br181": 58, "Br181–H182–O169": 143, "Sn139–O169–H182": 95}, "stiff_vibrations_per_cm": [1612, 3210, 3230], "bonded_neighbours_Å": {"Sn139": "O133 2.04, O152 2.05, O155 2.08, O134 2.08, O121 2.11, Br181 3.20", "O169": "H182 0.99, H176 0.99", "Br181": "Sn139 3.20", "H182": "O169 0.99"}, "bader_charges_e": {"Sn139": 2.47, "O169": -1.36, "Br181": -0.62, "H182": 0.64}, "gap_eV": {"r²SCAN+rVV10": 1.2, "HSE06-D3(BJ)": 1.84}, "dipole_e_Å": -0.25}, {"state": "the path's end", "is": "a minimum", "energy_eV": -0.93, "lengths_Å": {"Sn139–Br181": 2.59, "O169–H182": 0.96, "Br181–H182": 2.87, "O169–Sn139": 4.41}, "stiff_vibrations_per_cm": [1664, 3571, 3798], "bonded_neighbours_Å": {"Sn139": "O133 2.06, O134 2.07, O121 2.08, O152 2.08, O155 2.09, Br181 2.59", "O169": "H182 0.96, H176 0.98", "Br181": "Sn139 2.59", "H182": "O169 0.96"}, "bader_charges_e": {"Sn139": 2.44, "O169": -1.28, "Br181": -0.56, "H182": 0.63}, "gap_eV": {"r²SCAN+rVV10": 1.9, "HSE06-D3(BJ)": 2.67}, "dipole_e_Å": 0.04}, {"state": "the surface after the step", "is": "a minimum", "lengths_Å": {"Sn139–Br181": 2.59}, "bonded_neighbours_Å": {"Sn139": "O134 2.06, O133 2.07, O121 2.07, O152 2.08, O155 2.08, Br181 2.59", "Br181": "Sn139 2.59"}, "bader_charges_e": {"Sn139": 2.44, "Br181": -0.55}, "gap_eV": {"r²SCAN+rVV10": 1.97, "HSE06-D3(BJ)": 2.77}, "band_edges_from_the_vacuum_eV": {"r²SCAN+rVV10": {"highest_filled": -7.37, "lowest_empty": -5.39}, "HSE06-D3(BJ)": {"highest_filled": -8.01, "lowest_empty": -5.24}}, "dipole_e_Å": -0.15}, {"state": "the leaving gas", "is": "a molecule of H₂O", "lengths_Å": {"O169–H182": 0.96}, "stiff_vibrations_per_cm": [1635, 3785, 3887], "bonded_neighbours_Å": {"O169": "H176 0.96, H182 0.96", "H182": "O169 0.96"}, "bader_charges_e": {"O169": -1.24, "H182": 0.61}, "homo_lumo_gap_eV": {"r²SCAN+rVV10": 7.2, "HSE06-D3(BJ)": 7.96}}]}, "structures": {"about": "Positions in Å of the reacting groups and the atoms that hold them, with the vacuum along +z. The minima and saddles are r²SCAN+rVV10's. The slab is periodic in its plane, so two bonded atoms may be printed a cell apart.", "the path's start": "O121 7.21 0.86 16.45; O133 7.66 2.92 18.40; O134 5.08 1.12 18.32; Sn139 7.14 0.94 18.48; O152 6.59 -1.04 18.65; O155 9.19 0.80 18.69; O169 6.67 1.17 20.56; H176 5.95 0.53 20.78; Br181 9.04 0.86 22.30; H182 7.50 1.02 21.24", "the saddle": "O121 7.19 0.86 16.51; O133 7.65 2.89 18.53; O134 5.11 1.11 18.36; Sn139 7.17 0.91 18.62; O152 6.58 -1.05 18.75; O155 9.24 0.80 18.50; O169 5.87 1.51 20.92; H176 5.24 0.75 20.99; Br181 8.56 0.58 21.48; H182 6.64 1.31 21.50", "the path's end": "O121 7.20 0.86 16.49; O133 7.68 2.91 18.40; O134 5.12 1.12 18.45; Sn139 7.17 0.92 18.57; O152 6.57 -1.07 18.65; O155 9.25 0.79 18.59; O169 4.65 2.24 21.95; H176 4.69 1.32 21.63; Br181 7.41 0.89 21.15; H182 5.35 2.25 22.62"}, "notes_on_the_results": {"doubts": ["At the path's start Br181–H182 parted already. No saddle was located for that, and one may lie higher.", "Another proposed path, which might be lower, came to nothing in DFT. What stays took another site."]}, "run_times": ["search for the step's paths with the learned potential PET-MAD and D3(BJ) (182 atoms): 4,384 s on 16 vCPUs (AMD EPYC).", "starts for a second search with the learned potential PET-MAD and D3(BJ) (182 atoms): 486 s on 8 vCPUs (AMD EPYC).", "searches for saddles and their ends with a learned potential, and not DFT (182 atoms): 87 s on one shared H100.", "single points on a second search's paths with the learned potential PET-MAD and D3(BJ) (182 atoms): 387 s on 4 vCPUs (AMD EPYC).", "r²SCAN+rVV10 relaxation in VASP, with the learned potential PET-MAD choosing the steps, 8 runs (179 to 182 atoms): 574 to 2,354 s each on 32 vCPUs (AMD EPYC, Intel Xeon).", "r²SCAN+rVV10 single point in VASP, after a rough start in RPBE, 11 runs (179 to 182 atoms): 376 to 17,493 s each on 32 vCPUs (AMD EPYC).", "r²SCAN+rVV10 relaxation of a molecule in VASP, with the learned potential PET-MAD choosing the steps, 2 runs (2 to 3 atoms): 51 to 61 s each on 8 vCPUs (AMD EPYC).", "r²SCAN+rVV10 single point of a molecule in VASP, after a rough start in RPBE, 2 runs (2 to 3 atoms): 95 to 97 s each on 8 vCPUs (AMD EPYC, Intel Xeon).", "r²SCAN+rVV10 search for saddles and their ends in VASP, with the learned potential PET-MAD choosing the steps (182 atoms): 37,761 s on 32 vCPUs (AMD EPYC).", "search for the lowest product with the learned potential PET-MAD and D3(BJ) (182 atoms): 490 s on 16 vCPUs (AMD EPYC).", "first guesses at the step's saddles with the learned potential PET-MAD and D3(BJ) (182 atoms): 631 s on 16 vCPUs (AMD EPYC).", "relaxations with a learned potential, and not DFT (179 atoms): 37 s on one shared H100.", "checks of the proposed structures with the learned potential PET-MAD and D3(BJ) (182 atoms): 67 s on 8 vCPUs (AMD EPYC).", "relaxations with the learned potential PET-MAD and D3(BJ) (179 atoms): 89 s on 8 vCPUs (AMD EPYC).", "rev-vdW-DF2 single point of a molecule in VASP, after a rough start in RPBE, 2 runs (2 to 3 atoms): 32 to 45 s each on 8 vCPUs (AMD EPYC, Intel Xeon).", "RPBE single point of a molecule in VASP, after a rough start in RPBE, 2 runs (2 to 3 atoms): 15 to 22 s each on 8 vCPUs (AMD EPYC, Intel Xeon).", "HSE06-D3(BJ) single point of a molecule in VASP, after a rough start in RPBE, 2 runs (2 to 3 atoms): 23 to 29 s each on 8 vCPUs (AMD EPYC).", "rev-vdW-DF2 single point in VASP, after a rough start in RPBE, 6 runs (179 to 182 atoms): 488 to 5,809 s each on 16 vCPUs (AMD EPYC).", "RPBE single point in VASP, after a rough start in RPBE, 6 runs (179 to 182 atoms): 471 to 5,377 s each on 16 vCPUs (AMD EPYC).", "HSE06-D3(BJ) single point in VASP, after a rough start in RPBE, 6 runs (179 to 182 atoms): 1,962 to 9,180 s each on 32 vCPUs (AMD EPYC, Intel Xeon).", "r²SCAN+rVV10 force constants by finite differences in VASP, 6 runs (179 to 182 atoms): 8,484 to 12,316 s each on 32 vCPUs (AMD EPYC, Intel Xeon).", "r²SCAN+rVV10 force constants by finite differences in VASP, 2 runs (2 to 3 atoms): 238 to 365 s each on 8 vCPUs (AMD EPYC)."]}